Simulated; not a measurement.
{"step": "SiBr4* → SiBr3* + Br*", "face": "NbSi₂(10-12)", "about": "Part of a network of reactions for the thermal atomic layer deposition of NbSi2 on itself. The slab was cut from the crystal at rev-vdW-DF2's lattice (a = 4.810, c = 6.607 Å), and is 7.6 Å thick, with its lowest 52% of atoms held and Si outermost. In rev-vdW-DF2 it had the lowest surface energy, by only 1 to 3%, of 24 endings of 6 low-index faces that aren't polar, each in its smallest cell, at chemical potentials midway between those of the film's equilibria with its two neighbouring solids. In rev-vdW-DF2's tests of this slab with Cl, CO and an adatom, a finer k-mesh than the energies' moved an energy of adsorption by up to 0.006 eV (0.5%), a wider cell (where the site was the same) by 0.01 eV (1.0%), and more held layers by 0.03 eV (2.5%), where the percentages are of those energies' mean size.", "method": "Plane-wave PAW DFT in our DFT code. rev-vdW-DF2 made the structures and vibrations, from starts that learned potentials proposed, and r²SCAN+rVV10, optB88-vdW and RPBE are single points on those structures. optB88-vdW is close kin to rev-vdW-DF2, so their agreement shows little, and RPBE has no dispersion, so it binds large fragments too weakly. A star marks what is adsorbed. Each fragment is alone in its cell on a clean face, where a film that grows is crowded and rough. Energies are electronic, with no zero-point energy unless they say so. The slab is Nb27Si60, with its lowest 45 atoms held, in a cell of 1.53 nm² by 27.5 Å, with a dipole correction. Its k-mesh is 2×2 shifted for structures and 3×3 shifted for energies, which are extrapolated from a Gaussian smearing of 0.2 eV. Each energy had a search for lower electronic states. rev-vdW-DF2's also tested for a magnet, and the other methods have spin only where it found one. Wavenumbers are with the slab held still, so by the reduced mass the stretch of a bond to one of its atoms is too low, by up to about half where that atom is much the lighter. Reactants and products are each at their lowest found, and apart, from runs that aren't among those timed here. For a metal complex that any cycle doses, a whole silane, H2, O2, O3 and N2O, that is only among the forms in which it lands from the gas. Free molecules and solids were relaxed in rev-vdW-DF2 too, in cells and meshes of their own, and each method has one cutoff for them and the slab. Atoms count as bonded within 1.22 times the sum of their covalent radii plus 0.1 Å, and hollows of different stacking aren't told apart.", "search": "The learned potential PET-MAD began 18 scans and 40 guesses with the bonds half made, and refined the lowest, which it also tried at 24 other places. Another learned potential climbed from 32 copies of the lowest tops. DFT tried 2 of the lowest paths, and a lower one may exist. Moves between sites and conformers are taken to be faster than the step. One calculator jumped between all these structures, which is the likely cause of any warning on its trajectory's energy.", "known_errors": ["Against 15 barriers of small molecules on Ru, Rh, Ir and NiAl, derived from measurements (three are those of functionals that match molecular beams, one of them RPBE), the mean absolute error was 0.41 eV (46% of the mean size) in rev-vdW-DF2, 0.50 (55%) in r²SCAN+rVV10, 0.35 (39%) in optB88-vdW and 0.16 (18%) in RPBE. On average rev-vdW-DF2 put the 7 from the gas 0.56 eV (77%) too low, the 5 splittings on the surface 0.29 eV (31%) too low and the 3 recombinations 0.28 eV (22%) too high. In rev-vdW-DF2, 29 differences between them of over 0.2 eV (0.87 on average) were 58% off, and 86% had the right sign. So rev-vdW-DF2 missed our pass mark (0.2 eV and 25%, with differences under 50% off and 85% right in sign). RPBE met it. Trends between faces are barely tested. No measured case had a halogen, a precursor or a large ligand, or was on Mo or a silicide.", "A random 162 steps were searched again on PET-MAD alone, about three times as hard and from another seed. In rev-vdW-DF2 its top was over 0.1 eV lower (about 14% of a typical barrier) in 24, and that much higher in 11. Only 10 of the lower ones were converged saddles that lead to the products, and those were at most 0.5 eV lower.", "As a test of the program alone, VASP made r²SCAN+rVV10 single points on the same structures for 1099 steps of smaller fragments without spin. Its barriers differed from our DFT code's by a mean 0.004 eV (0.6% of their mean size), and by at most 0.03."], "outcome": "The top is a saddle that was converged on DFT's forces, with a negative curvature along its mode. DFT relaxations from its two sides gave the structures before and after it. Those could stop at 0.05 eV/Å, so either may be a shelf and no true minimum.", "top_above_the_reactants_eV": {"rev-vdW-DF2": 0.27, "r²SCAN+rVV10": 0.37, "optB88-vdW": 0.32, "RPBE": 0.55, "range": "0.28 eV, 74% of their mean size (0.10 eV without RPBE)"}, "top_above_the_free_molecule_eV": {"rev-vdW-DF2": -0.24, "r²SCAN+rVV10": -0.14, "optB88-vdW": -0.31, "RPBE": 0.82, "range": "1.13 eV, 299% of their mean size (0.17 eV without RPBE)", "signs": "differ, but only by RPBE's"}, "reaction_energy_eV": {"rev-vdW-DF2": -1.55, "r²SCAN+rVV10": -1.49, "optB88-vdW": -1.41, "RPBE": -0.97, "range": "0.58 eV, 43% of their mean size (0.14 eV without RPBE)", "signs": "agree"}, "rates": {"about": "By transition-state theory, at kT/h over the highest in free energy of the top and the two sides, with no tunnelling, diffusion or count of equivalent paths. Where two fragments meet, a constant is per site, and is to be multiplied by both coverages. The adsorbate's atoms vibrate harmonically on a rigid slab, with imaginary modes and those under 50 cm⁻¹ raised to that, which understates the entropy of what is loosely bound.", "°C": [200, 300, 400], "forward": {"rev-vdW-DF2_zero_point_change_to_the_top_eV": -0.02, "rev-vdW-DF2_prefactor_over_the_top_at_300_°C_per_s": "3.3e+12", "log10_rate_constant_per_s": {"rev-vdW-DF2": [9.9, 10.3, 10.7], "r²SCAN+rVV10": [8.7, 9.4, 9.9], "optB88-vdW": [9.3, 9.9, 10.3], "RPBE": [6.9, 7.9, 8.6], "range": [3.0, 2.4, 2.1], "range_without_RPBE": [1.2, 0.9, 0.8]}}, "backward": {"rev-vdW-DF2_zero_point_change_to_the_top_eV": 0.0, "rev-vdW-DF2_prefactor_over_the_top_at_300_°C_per_s": "3.0e+12", "log10_rate_constant_per_s": {"rev-vdW-DF2": [-6.9, -3.5, -1.2], "r²SCAN+rVV10": [-7.4, -3.9, -1.5], "optB88-vdW": [-5.9, -2.7, -0.5], "RPBE": [-3.7, -0.9, 1.1], "range": [3.7, 3.0, 2.6], "range_without_RPBE": [1.5, 1.2, 1.0]}}, "from_the_gas": {"about": "Of an ideal gas that is trapped at every collision, and then either leaves or takes this step, on 15 sites a nm².", "collisions_per_site_and_s_at_10_Pa": [4300.0, 3900.0, 3600.0], "log10_chance_per_collision": {"rev-vdW-DF2": [-2.0, -2.2, -2.4], "r²SCAN+rVV10": [-3.0, -3.1, -3.1], "optB88-vdW": [-1.2, -1.6, -1.8], "RPBE": [-13.2, -11.5, -10.3], "range": [12.0, 9.9, 8.5], "range_without_RPBE": [1.8, 1.5, 1.3]}}}, "in_rev-vdW-DF2": {"apart": {"SiBr4*": "no bond to the slab", "Br*": "Br to 1 Nb and 1 Si", "SiBr3*": "Si to 1 Nb; Br to 1 Nb"}, "along_the_path": {"before": {"eV_against_the_top_on_the_structures_mesh": -0.24, "parting_Si2–Br3_Å": 2.27, "bonded": "Br to 1 Nb"}, "top": {"eV_against_the_top_on_the_structures_mesh": 0.0, "parting_Si2–Br3_Å": 2.38, "bonded": "Br to 1 Nb"}, "after": {"eV_against_the_top_on_the_structures_mesh": -1.12, "parting_Si2–Br3_Å": 3.71, "bonded": "Si to 1 Si; Br to 1 Nb and 1 Si"}}, "at_the_top": {"bonds_to_the_slab_Å": {"Br3–Nb(s)": [2.85]}, "own_bonds_Å": {"Br1–Si2": 2.25, "Si2–Br3": 2.38, "Si2–Br4": 2.25, "Si2–Br5": 2.25}, "bader_charge_e": -0.24, "bader_charges_e": {"Br1": -0.6, "Si2": 2.11, "Br3": -0.54, "Br4": -0.6, "Br5": -0.61}, "work_function_eV": {"clean": 4.98, "with_it": 5.11}, "d_band_centre_of_the_bonded_atoms_when_clean_eV": 0.64, "largest_move_of_a_slab_atom_Å": 0.14, "wavenumbers_cm-1": "70i 14 22 31 43 47 71 79 104 119 131 171 348 389 436", "structure_Å": "Br1 0.00 0.00 2.72; Si2 1.49 1.66 2.97; Br3 0.79 3.76 2.10; Br4 3.66 1.08 2.89; Br5 1.25 2.23 5.14; Nb(s) 0.25 3.28 -0.66"}}, "notes": ["SiBr4* is taken as it lands from the gas, with no full bond from its Si to the slab. A form with one may be much lower, and may be the one in which it lands on another face.", "In RPBE the reactant lies above the free molecule at this structure, so that method's rates here mean little."], "run_times": ["a search for a fragment's poses with the learned potential PET-MAD (92 atoms): 580 s on 16 vCPUs (Intel Xeon).", "a search for a step's saddles with the learned potential PET-MAD (92 atoms): 1,344 s on 16 vCPUs (AMD EPYC).", "rev-vdW-DF2 search for a saddle and its ends in our DFT code, with the learned potential PET-MAD choosing the steps (92 atoms): 485 s on 16 vCPUs (AMD EPYC).", "rev-vdW-DF2 relaxation of a slab in our DFT code (87 atoms): 33 s on 16 vCPUs (AMD EPYC).", "rev-vdW-DF2 single point on a slab in our DFT code, with a search for lower electronic states, 3 runs (87 to 92 atoms): 26 to 355 s each on 16 vCPUs (AMD EPYC).", "r²SCAN+rVV10 single point on a slab in our DFT code, with a search for lower electronic states, 2 runs (87 to 92 atoms): 167 to 177 s each on 16 vCPUs (AMD EPYC).", "optB88-vdW single point on a slab in our DFT code, with a search for lower electronic states, 2 runs (87 to 92 atoms): 39 to 63 s each on 16 vCPUs (AMD EPYC).", "RPBE single point on a slab in our DFT code, with a search for lower electronic states, 2 runs (87 to 92 atoms): 34 to 49 s each on 16 vCPUs (AMD EPYC).", "searches for saddles and their ends with a learned potential, and not DFT (92 atoms): 8 s on one shared H100.", "rev-vdW-DF2 force constants of an adsorbate by finite differences in our DFT code (92 atoms): 381 s on 16 vCPUs (AMD EPYC)."]}